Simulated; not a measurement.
{"formula": "SrCaTe2", "space_group": "P4/mmm", "property": "orbital make-up of the electronic states", "method": {"name": "r²SCAN+rVV10, with Löwdin's projections of the states", "program": "our DFT code", "known_error": "In our tests on 61 crystals, our DFT code and VASP agreed within 0.05 eV on a centre and 1 point on a share nine times in ten, but another choice of orbitals often changes a share by 10 to 60% of itself, and typically moves a centre by 0.1 eV, or by 0.3 for an early metal's d and 0.7 for a metal's p."}, "notes": ["Our DFT code projects the states on free atoms' orbitals, made orthogonal by Löwdin's method, and our own script averages over energy, so counts and shares are approximate.", "A shell's centre is the mean energy of the middle 80% of its filled states, over all its element's atoms, and its marks are the means around their 10% and 90% points. Its count includes its share of the bonds, so a formally empty shell has one too.", "Energies are from the valence-band top, and states are counted down to −17 eV. A shell may have gaps between its marks, so its centre is a mean and needn't be a level. Weight in a distant band can pull a mark far out, and the centre too.", "The shares of the highest filled and the lowest empty state are means over any states that are degenerate with them. Those within 0.3 eV can differ, since a flatter band nearby can outweigh that state.", "The rest of the states lies in shells that aren't named, such as most elements' outer s, or in no orbital, as between the atoms. Most metals' empty p shells aren't projected on, so their neighbours' counts and shares take in part of that weight.", "The empty d shells of Sr and Ca are projected on for the shares, and not for the counts.", "The d shells of Sr and Ca are wide enough to take in part of the neighbours' states, so their weight in the filled states can be too high.", "These states are calculated without spin–orbit coupling, which would split Te 5p.", "The remaining notes are on the crystal's structure and ground state.", "The gap in r²SCAN+rVV10 is typically 20 to 30% too narrow, by our tests.", "With spin–orbit coupling a gap in r²SCAN+rVV10 is usually too narrow, so it needn't be nearer the real one than the gap without."], "caution": "The crystal's structure or ground state is in some doubt; see the notes after the results.", "structure": {"cell": {"a": 4.609, "c": 6.517}, "sites": [["Sr", "1a", 0, 0, 0], ["Ca", "1d", 0.5, 0.5, 0.5], ["Te", "1b", 0, 0, 0.5], ["Te", "1c", 0.5, 0.5, 0]], "relaxed_in": "r²SCAN+rVV10", "starting_structure": "a calculated one from the Alexandria database"}, "values": {"filled_shells": {"Te 5s": {"electrons_per_atom": 1.8, "centre_eV": -9.89, "lower_mark_eV": -10.1, "upper_mark_eV": -9.8}, "Te 5p": {"electrons_per_atom": 5.4, "centre_eV": -1.46, "lower_mark_eV": -2.5, "upper_mark_eV": -0.7}}, "shares_within_0.3_eV_of_the_valence_band_top_percent": {"Te 5p": 93, "Sr 4d": 3, "Ca 3d": 2, "the rest": 1}, "shares_within_0.3_eV_of_the_conduction_band_bottom_percent": {"Sr 4d": 48, "Ca 3d": 44, "Te 5p": 2, "the rest": 5}, "shares_of_the_highest_filled_state_percent": {"Te 5p": 99, "the rest": 1}, "shares_of_the_lowest_empty_state_percent": {"Sr 4d": 51, "Ca 3d": 45, "the rest": 5}}, "ground_state": {"method": "r²SCAN+rVV10", "program": "our DFT code", "energy_above_hull_meV_per_atom": 22, "magnetic_order": "none"}, "notes_on_the_results": {"notes": ["The remaining notes are on the crystal's structure and ground state.", "Another structure of this formula, one from Alexandria in space group R-3m, lies 16 meV per atom below the crystal."]}, "run_times": {"this_property": ["Our DFT code, r²SCAN+rVV10 single point with density of states, 2 runs (4 atoms, 144 k-points, 1,296-point k-mesh for the density of states): 16 to 18 s each on 4 vCPUs (AMD EPYC).", "Of these, the runs added for the analysis of the shells (methods run: r²SCAN+rVV10) used 64 vCPU-seconds.", "Of these, the runs added for the analysis of the band edges (methods run: r²SCAN+rVV10) used 72 vCPU-seconds.", "A calculation may also rest on runs that weren't added for it."]}}